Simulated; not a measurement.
{"formula": "SrSc2Se4", "space_group": "Cmcm", "property": "infrared spectrum", "method": {"name": "r²SCAN+rVV10, from the harmonic vibrations at Γ and the Born charges, with the response to a field in r²SCAN", "program": "dft", "known_error": "In our tests of r²SCAN on 200 measured infrared and Raman lines of 41 crystals, half of the frequencies were within 1.6% and nine in ten within 7%, soft ones worst, but no intensity was compared with a measurement."}, "notes": ["By symmetry, the optical modes are 6Ag + 4B1g + 2B2g + 6B3g, seen in Raman spectra alone; 7B1u + 7B2u + 4B3u, seen in infrared spectra alone; and 3Au, seen in neither.", "Only a few kinds of bond are examined in naming a mode's motion, so it may also stretch others.", "The lines are at their harmonic, transverse frequencies. Stability away from Γ wasn't calculated. Intensities are areas, averaged over directions and for a mole of the formula as it's written. A relative one has the largest as 100, and is null where symmetry forbids the line. Brackets give the direction of the field that is absorbed. Only the main shares of the kinetic energy are given."], "caution": "The crystal's structure or ground state is in some doubt; see the notes after the results.", "values": {"infrared_active_lines": 18, "strongest_line_cm-1": 174, "its_intensity_km_per_mol": 1198, "total_intensity_km_per_mol": 3610, "highest_polar_longitudinal_frequency_cm-1": 311, "lines": [{"frequency_cm-1": 27, "symmetry": "B1u (∥ c)", "relative_intensity": 2, "raman_active": false, "kinetic_energy": "Se 66%, Sr 19%"}, {"frequency_cm-1": 58, "symmetry": "Au", "relative_intensity": null, "raman_active": false, "kinetic_energy": "Se 66%, Sc 34%"}, {"frequency_cm-1": 65, "symmetry": "B1g", "relative_intensity": null, "raman_active": true, "kinetic_energy": "Se 55%, Sr 38%"}, {"frequency_cm-1": 71, "symmetry": "Ag", "relative_intensity": null, "raman_active": true, "kinetic_energy": "Sr 51%, Se 44%"}, {"frequency_cm-1": 74, "symmetry": "B2u (∥ b)", "relative_intensity": 1, "raman_active": false, "kinetic_energy": "Se 92%"}, {"frequency_cm-1": 87, "symmetry": "B3g", "relative_intensity": null, "raman_active": true, "kinetic_energy": "Sr 84%"}, {"frequency_cm-1": 91, "symmetry": "B1u (∥ c)", "relative_intensity": 6, "raman_active": false, "kinetic_energy": "Se 80%, Sc 16%"}, {"frequency_cm-1": 92, "symmetry": "B3u (∥ a)", "relative_intensity": 0, "raman_active": false, "kinetic_energy": "Se 63%, Sr 21%, Sc 16%"}, {"frequency_cm-1": 106, "symmetry": "B2u (∥ b)", "relative_intensity": 0, "raman_active": false, "kinetic_energy": "Se 80%, Sc 17%"}, {"frequency_cm-1": 108, "symmetry": "B2g", "relative_intensity": null, "raman_active": true, "kinetic_energy": "Sc 56%, Se 44%"}, {"frequency_cm-1": 110, "symmetry": "B3g", "relative_intensity": null, "raman_active": true, "kinetic_energy": "Se 68%, Sc 31%"}, {"frequency_cm-1": 111, "symmetry": "B1u (∥ c)", "relative_intensity": 5, "raman_active": false, "kinetic_energy": "Sr 54%, Se 41%"}, {"frequency_cm-1": 113, "symmetry": "B1g", "relative_intensity": null, "raman_active": true, "kinetic_energy": "Se 53%, Sc 46%"}, {"frequency_cm-1": 122, "symmetry": "B2u (∥ b)", "relative_intensity": 5, "raman_active": false, "kinetic_energy": "Se 55%, Sr 41%"}, {"frequency_cm-1": 132, "symmetry": "B3u (∥ a)", "relative_intensity": 9, "raman_active": false, "kinetic_energy": "Se 80%, Sr 20%"}, {"frequency_cm-1": 135, "symmetry": "Ag", "relative_intensity": null, "raman_active": true, "kinetic_energy": "Se 86%"}, {"frequency_cm-1": 137, "symmetry": "Au", "relative_intensity": null, "raman_active": false, "kinetic_energy": "Se 95%", "motion": "stretches Sc–Se"}, {"frequency_cm-1": 140, "symmetry": "B1g", "relative_intensity": null, "raman_active": true, "kinetic_energy": "Sr 53%, Se 34%"}, {"frequency_cm-1": 145, "symmetry": "B3u (∥ a)", "relative_intensity": 5, "raman_active": false, "kinetic_energy": "Se 53%, Sr 34%"}, {"frequency_cm-1": 146, "symmetry": "B3g", "relative_intensity": null, "raman_active": true, "kinetic_energy": "Se 89%"}, {"frequency_cm-1": 153, "symmetry": "Ag", "relative_intensity": null, "raman_active": true, "kinetic_energy": "Se 76%, Sr 19%"}, {"frequency_cm-1": 161, "symmetry": "B1u (∥ c)", "relative_intensity": 0, "raman_active": false, "kinetic_energy": "Se 93%"}, {"frequency_cm-1": 163, "symmetry": "B2u (∥ b)", "relative_intensity": 17, "raman_active": false, "kinetic_energy": "Se 68%, Sr 30%"}, {"frequency_cm-1": 172, "symmetry": "B3g", "relative_intensity": null, "raman_active": true, "kinetic_energy": "Se 79%"}, {"frequency_cm-1": 172, "symmetry": "Au", "relative_intensity": null, "raman_active": false, "kinetic_energy": "Sc 61%, Se 39%", "motion": "stretches Sc–Se"}, {"frequency_cm-1": 174, "symmetry": "B3u (∥ a)", "relative_intensity": 100, "raman_active": false, "kinetic_energy": "Sc 51%, Se 41%", "motion": "stretches Sc–Se"}, {"frequency_cm-1": 175, "symmetry": "B2g", "relative_intensity": null, "raman_active": true, "kinetic_energy": "Se 56%, Sc 44%", "motion": "stretches Sc–Se"}, {"frequency_cm-1": 176, "symmetry": "Ag", "relative_intensity": null, "raman_active": true, "kinetic_energy": "Se 74%, Sr 21%"}, {"frequency_cm-1": 177, "symmetry": "B1g", "relative_intensity": null, "raman_active": true, "kinetic_energy": "Se 57%, Sc 34%", "motion": "stretches Sc–Se"}, {"frequency_cm-1": 180, "symmetry": "B2u (∥ b)", "relative_intensity": 8, "raman_active": false, "kinetic_energy": "Se 92%", "motion": "stretches Sc–Se"}, {"frequency_cm-1": 190, "symmetry": "B1u (∥ c)", "relative_intensity": 4, "raman_active": false, "kinetic_energy": "Se 80%, Sc 19%"}, {"frequency_cm-1": 206, "symmetry": "B1u (∥ c)", "relative_intensity": 7, "raman_active": false, "kinetic_energy": "Se 50%, Sc 50%", "motion": "stretches Sc–Se"}, {"frequency_cm-1": 209, "symmetry": "B2u (∥ b)", "relative_intensity": 55, "raman_active": false, "kinetic_energy": "Sc 68%, Se 31%", "motion": "stretches Sc–Se"}, {"frequency_cm-1": 234, "symmetry": "B1u (∥ c)", "relative_intensity": 79, "raman_active": false, "kinetic_energy": "Sc 73%, Se 27%", "motion": "stretches Sc–Se"}, {"frequency_cm-1": 240, "symmetry": "Ag", "relative_intensity": null, "raman_active": true, "kinetic_energy": "Sc 90%", "motion": "stretches Sc–Se"}, {"frequency_cm-1": 260, "symmetry": "B3g", "relative_intensity": null, "raman_active": true, "kinetic_energy": "Sc 90%", "motion": "stretches Sc–Se"}, {"frequency_cm-1": 272, "symmetry": "B3g", "relative_intensity": null, "raman_active": true, "kinetic_energy": "Sc 55%, Se 42%", "motion": "stretches Sc–Se"}, {"frequency_cm-1": 274, "symmetry": "Ag", "relative_intensity": null, "raman_active": true, "kinetic_energy": "Sc 89%", "motion": "stretches Sc–Se"}, {"frequency_cm-1": 293, "symmetry": "B2u (∥ b)", "relative_intensity": 0, "raman_active": false, "kinetic_energy": "Sc 82%, Se 18%", "motion": "stretches Sc–Se"}]}, "structure": {"cell": {"a": 3.958, "b": 12.882, "c": 13.45}, "sites": [["Sr", "4c", 0, 0.1108, 0.25], ["Sc", "8f", 0, 0.3652, 0.067], ["Se", "4a", 0, 0, 0], ["Se", "4c", 0, 0.4346, 0.25], ["Se", "8f", 0, 0.2689, 0.6115]], "relaxed_in": "r²SCAN+rVV10", "starting_structure": "a calculated one from the Alexandria database"}, "ground_state": {"method": "r²SCAN+rVV10", "program": "dft", "energy_above_hull_meV_per_atom": 29, "magnetic_order": "none"}, "notes_on_the_results": {"notes": ["The Born charges, as means over directions and each element's atoms, are 2.63 for Sr, 4.07 for Sc and −2.69 for Se. A line's dipole needn't follow from the mean Born charges, since their principal values run from −4.57 to −1.43 for Se.", "The remaining notes are on the crystal's structure and ground state.", "The crystal lies 29 meV per atom above another structure of this formula, one built by analogy with a form of SrLu₂Se₄, in space group Pnma.", "At its size, the gap in r²SCAN+rVV10 is typically 20 to 40% too narrow, by our tests, and can be under half the real one."]}, "run_times": {"this_property": ["r²SCAN+rVV10 finite-difference Γ-point phonons with their ground state, 2 runs (14 atoms): 2.0 min (80 k-points) and 3.9 min (324 k-points) on 16 vCPUs.", "r²SCAN DFPT permittivity and Born charges with their ground state (14 atoms, 80 k-points, further k-points of its own for the field's response): 70 s on 16 vCPUs (AMD EPYC).", "Together these used 1.9 vCPU-hours."]}}